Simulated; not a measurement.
{"formula": "La4CoIn3", "space_group": "P4/mmm", "property": "magnetocrystalline anisotropy and orbital moments", "method": {"name": "r²SCAN with spin–orbit coupling, in the projected form, by second variation, summed by tetrahedra", "program": "dft", "known_error": "On 20 ferromagnetic metals in our tests, given their measured structures and orders, it had the measured easy direction for 16 and the anisotropy constant within a factor of two for 10, but another order can reverse its sign. r²SCAN has no unique form for spins that can tilt. On 60 random magnets with small cells, in the DFT code but with smearing, older PAW data and coarser k-meshes, the spin–orbit part in its multicollinear form, which we trust less, differed from the projected form's by a median of 21%, and had the other sign for 6. In the projected form, second variation came within 10% of self-consistent runs for 56 of the 58 of those that had both."}, "notes": ["The anisotropy is for 0 K, and includes the dipolar energy. We haven't tested the orbital moments against measurements.", "An element's sites are numbered as they come in the structure.", "The remaining notes are on the crystal's structure and ground state.", "r²SCAN puts the magnetic metals Cr, Fe and Co too low in energy beside many of their compounds, so one that has been made can seem unstable, most of all where that element is among its competing phases.", "r²SCAN can give a metal moments that are too large, or that the real one lacks, and can choose the wrong order."], "structure": {"cell": {"a": 3.718, "c": 16.769}, "sites": [["La", "2g", 0, 0, 0.101], ["La", "2g", 0, 0, 0.3667], ["Co", "1c", 0.5, 0.5, 0], ["In", "1d", 0.5, 0.5, 0.5], ["In", "2h", 0.5, 0.5, 0.2344]], "relaxed_in": "r²SCAN", "starting_structure": "a guess, made by putting other elements into a known structure and scaling its cell"}, "values": {"anisotropy_constant_MJ_per_m3": -0.24, "anisotropy_energy_meV_per_magnetic_atom": -0.35, "easy_plane_at_right_angles_to": "c", "direction_is_clear_of_the_k_point_error": true, "orbital_moments_μB": {"spins along c": {"La1": -0.011, "La2": -0.017, "Co": 0.07, "In1": -0.003, "In2": -0.002}, "spins along a": {"La1": -0.008, "La2": -0.005, "Co": 0.075, "In1": -0.003, "In2": -0.002}}}, "ground_state": {"method": "r²SCAN", "program": "dft", "energy_above_hull_meV_per_atom": 58, "magnetic_order": "ferromagnetic"}, "notes_on_the_results": {"notes": ["Spin–orbit coupling is added to the collinear state by second variation. In r²SCAN the spin moments within atomic spheres are La1 −0.14, La2 −0.12, Co 1.70 μB.", "The spins lie in the plane at right angles to c. Along c they cost 0.352 meV per magnetic atom more, so K = −0.244 MJ/m³, to within about 0.015 from the k-points and how they are summed.", "In meV per magnetic atom, the energy along a less that along c is made of −0.299 from spin–orbit coupling in second variation with smearing, −0.044 from removing the smearing and −0.009 from the dipolar fields between the atoms (without a sample's shape). Half the change in each element's spin–orbit energy is La −0.048, Co −0.044, In −0.169. That splits what two elements cause together equally between them, and would add up to the first part if second order were exact.", "Orbital moments are means over a site's atoms, projected on orthogonalised (Löwdin) atomic orbitals, in second variation, and positive where parallel to the atom's spin.", "The dipolar part is summed over the spin density of the run without spin–orbit coupling. It leaves out each atom's field on itself, taking an atom to be all the points that lie nearest to it.", "In its projected form, r²SCAN sees the spin density only along the direction that is being tested, so a tilt of the spins away from that direction has no exchange field.", "The finest k-mesh has 1,600 points. The directions' energies are summed on it by tetrahedra, which have no smearing but converge more slowly with the k-mesh. The density, the spin and orbital moments and the elements' shares have a Gaussian smearing of 0.1 eV. The PAW data and the cutoff, of 561 eV, are the defaults of the DFT code."]}, "run_times": {"this_property": ["r²SCAN single point (8 atoms, 200 k-points, spin-polarised): 43 s on 4 vCPUs (Intel Xeon).", "NumPy and SciPy, dipolar sum over the spin density: 5 s on 4 vCPUs (Intel Xeon).", "r²SCAN single point with force-theorem magnetic anisotropy, continued from the converged state (8 atoms, 200 k-points, 1,600-point k-mesh for the non-self-consistent bands, spin-polarised): 3.2 min on 4 vCPUs (Intel Xeon).", "Together these used 16 vCPU-minutes."]}}